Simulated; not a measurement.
{"formula": "Sr3Ga2Ge2", "space_group": "Immm", "property": "Bader charges", "method": {"name": "r²SCAN, with Bader's analysis of the density", "program": "our DFT code", "known_error": "In our tests on over 100 crystals, our DFT code's and VASP's mean charges of an element differed by 0.01 e in the median, and by about 0.3 e at most, in perchlorates, where our DFT code's match a calculation with all the electrons."}, "notes": ["A Bader charge is not an oxidation state: in a salt it's usually smaller, and in an alloy it also counts how the atoms share the space.", "Our own script averages the atoms' charges, and gives any maximum of the density on a bond between two like atoms of a non-metal or metalloid to those atoms.", "Electrons between the atoms, as in an electride, count as an atom's unless the density has a maximum there."], "structure": {"cell": {"a": 4.211, "b": 4.803, "c": 19.002}, "sites": [["Sr", "2a", 0, 0, 0], ["Sr", "4j", 0.5, 0, 0.1825], ["Ga", "4i", 0, 0, 0.4359], ["Ge", "4j", 0.5, 0, 0.3605]], "relaxed_in": "r²SCAN", "starting_structure": "a calculated one, made by putting other elements into a structure from the Materials Project or the Crystallography Open Database and relaxing it with the learned potential PET-OMat"}, "values": {"mean_charges_e": {"Sr": 1.33, "Ga": -0.53, "Ge": -1.47}, "mean_basin_volumes_Å3": {"Sr": 21.5, "Ga": 25.6, "Ge": 38.2}}, "ground_state": {"method": "r²SCAN", "program": "our DFT code", "energy_above_hull_meV_per_atom": 0, "magnetic_order": "none"}, "run_times": {"this_property": ["Our DFT code, r²SCAN single point with Bader charges (7 atoms, 480 k-points): 22 s on 4 vCPUs (AMD EPYC)."]}}